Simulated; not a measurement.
{"formula": "Fe5RhIr6", "space_group": "Cmmm", "property": "Bader charges", "method": {"name": "r²SCAN, with Bader's analysis of the density", "program": "our DFT code", "known_error": "In our tests on over 100 crystals, our DFT code's and VASP's mean charges of an element differed by 0.01 e in the median, and by about 0.3 e at most, in perchlorates, where our DFT code's match a calculation with all the electrons."}, "notes": ["Sites are numbered by element in the order of the structure's list, and are given only where an element's atoms differ by 0.05 e or more.", "A Bader charge is not an oxidation state: in a salt it's usually smaller, and in an alloy it also counts how the atoms share the space.", "Our own script averages the atoms' charges, and gives any maximum of the density on a bond between two like atoms of a non-metal or metalloid to those atoms.", "Electrons between the atoms, as in an electride, count as an atom's unless the density has a maximum there.", "The values leave out spin–orbit coupling.", "The remaining notes are on the crystal's structure and ground state.", "r²SCAN puts the magnetic metals Cr, Fe and Co too low in energy beside many of their compounds, so one that has been made can seem unstable, most of all where that element is among its competing phases.", "r²SCAN can give a metal moments that are too large, or that the real one lacks, and can choose the wrong order."], "structure": {"cell": {"a": 3.891, "b": 11.71, "c": 7.086}, "sites": [["Fe", "2a", 0, 0, 0], ["Fe", "4i", 0, 0.3332, 0], ["Fe", "4j", 0, 0.3373, 0.5], ["Rh", "2d", 0, 0, 0.5], ["Ir", "4l", 0, 0.5, 0.24], ["Ir", "8n", 0, 0.1675, 0.246]], "relaxed_in": "r²SCAN", "starting_structure": "a calculated one from the Alexandria database"}, "values": {"mean_charges_e": {"Fe": 0.79, "Rh": -0.06, "Ir": -0.65}, "charges_of_unlike_sites_e": {"Fe1": 0.76, "Fe2": 0.77, "Fe3": 0.83, "Ir1": -0.61, "Ir2": -0.67}, "mean_basin_volumes_Å3": {"Fe": 9.4, "Rh": 13.6, "Ir": 16.8}}, "ground_state": {"method": "r²SCAN", "program": "our DFT code", "energy_above_hull_meV_per_atom": 39, "magnetic_order": "antiferromagnetic"}, "run_times": {"this_property": ["Our DFT code, r²SCAN single point with Bader charges (24 atoms, 280 k-points, spin-polarised): 2.2 min on 16 vCPUs (Intel Xeon)."]}}